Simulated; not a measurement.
{"material": "amorphous Mo₆₁Cu₂₃Al₁₆", "nominal_atomic_percent": {"Al": 16.0, "Cu": 23.0, "Mo": 61.0}, "how_its_cells_were_made": "The learned potential PET-MAD-S 1.6 cooled 6 melts of about 100 atoms (starting temperature 2100 to 2400 K) at 25 to 75 K/ps, with its pressure corrected to DFT's, to 45% of their starting temperature, and then to 300 K in a few ps. VASP, in r²SCAN at one k-point, without spin, then relaxed each glass's atoms and volume at 0 K. So fast a quench leaves more disorder than a real glass has, and the composition may really crystallise or unmix.", "cells": 6, "density": {"method": "The volume that VASP's r²SCAN gave after the learned potential's quench.", "known_error": "Against 31 measured amorphous metals it was 3% high on average, and its root-mean-square error in a change was 9%.", "g_per_cm3": 8.65}, "resistivity": {"method": "Calculated by the Kubo–Greenwood formula, in r²SCAN without spin, by our plane-wave PAW DFT code, at 500 eV on a shifted 3×3×3 mesh. The formula's delta function is broadened to a half-width of 0.1 eV at 1/e of its height. The cells' conductivities are averaged over the axes and then over the cells. The structure is VASP's relaxed one, with no thermal motion, so the temperature enters only by the Fermi function. Spin–orbit coupling, localisation beyond the cell, and a real sample's impurities, voids and surfaces are left out.", "known_error": "It narrowly missed our bar on 93 measured amorphous metals with under 40% of Mn, Fe and Co. It was about 10% low on average, and the root-mean-square error of the logarithm was 26% (32% among films), against 53% for one constant. By a split made afterwards, the 71 that are based on transition metals give 21% against 28%, with 83% of clearly different pairs in the right order, where our bar is 85%. All ten that measure over 300 µΩ cm came out at 0.4 to 0.7 of that. Only one of the 93 held nitrogen, and none was a boride or phosphide of an early transition metal.", "numerical_tests": "In tests on other cells, a 4×4×4 mesh moved seven resistivities by −2 to +7%. In PBEsol, 200 atoms moved three glasses' by about 1%, and raised a better conductor's by 19%. Our own sum on VASP's matrix elements agreed within 3% in three cells, in r²SCAN and PBEsol.", "cautions": ["Some of these results are doubtful; see the notes after them."], "at_300_k_microohm_cm": 145.0, "its_standard_error_over_the_cells": 4.0, "by_cell_microohm_cm": {"1": 143.0, "2": 128.0, "3": 152.0, "4": 148.0, "5": 154.0, "6": 151.0}, "at_other_broadenings_microohm_cm": {"0.05 eV": 148.0, "0.2 eV": 142.0, "0.4 eV": 134.0}, "notes_on_the_results": {"cautions": ["In cell 1, Bragg reflections are stronger than in most of our glasses, and such partial order can lower the resistivity.", "In cells 3, 4, 5 and 6, the program found no broadening at which the conductivity is level at 300 K.", "Among the checked alloys that were calculated at 100 to 200 µΩ cm, one constant did as well as this method (22%), so a small difference from another such alloy may not be real."]}}, "thermal_conductivity": {"method": "The electrons' part is from the same Kubo–Greenwood sums, in r²SCAN without spin, by our plane-wave PAW DFT code. The vibrations' part is by the harmonic theory of Allen and Feldman, in r²SCAN without spin, by our plane-wave PAW DFT code. That relaxed the atoms of cells 1 and 2 again, and found the force constants by perturbation theory, at 500 eV and Γ with the levels smeared by 0.2 eV. They were interpolated to 4×4×4 wavevectors, and the theory's delta function was given a standard deviation of 0.57 to 0.59 meV. The structure is frozen at every temperature. Anharmonicity and the long free paths of sound waves are left out.", "known_error": "It failed our check on 17 totals from laboratories, with a root-mean-square error of the logarithm of 44%, against 42% for a guess from one resistivity for all. Without one paper's three Fe–Sn films, whose values are indirect, those are 27 and 39%. By a split made afterwards, the seven non-magnetic ones, all bulk glasses of Zr or Pd, give 9 and 15%, but are too few to judge by. The electrons' part has the resistivity's error. In five non-magnetic glasses the vibrations' part was 0.4 to 0.8 of what the measured total leaves after the Wiedemann–Franz law. Only room temperature was compared.", "total_at_300_k_w_per_m_k": 5.74, "electrons_part_at_300_k_w_per_m_k": 5.04, "their_lorenz_number_v2_per_k2": 2.44e-08, "vibrations_part_at_300_k_w_per_m_k": 0.71, "total_by_temperature_w_per_m_k": {"100 K": 2.22, "150 K": 3.14, "200 K": 4.02, "250 K": 4.88, "300 K": 5.74, "400 K": 7.48, "500 K": 9.25, "600 K": 11.1}}, "thermopower": {"method": "The same Kubo–Greenwood sums, in r²SCAN without spin, by our plane-wave PAW DFT code.", "known_error": "It isn't converged in the mesh or the broadening, and halving or doubling that flipped its sign in about a third of 270 alloys. In three papers' nine glasses, eight of them based on Ca or Ga, its sign was right, and its root-mean-square error was 4 µV/K, against 6 for guessing zero. It didn't follow their changes with composition.", "at_300_k_microvolt_per_k": 3.4, "its_standard_error_over_the_cells": 0.8, "at_other_broadenings_microvolt_per_k": {"0.05 eV": 4.2, "0.2 eV": 1.9}}, "density_of_states": {"method": "Our sums over the same levels, in r²SCAN without spin, by our plane-wave PAW DFT code, each broadened by exp(−x²/s²) with s = 0.15 eV, and counting both spins.", "known_error": "It wasn't checked against measurements. A measured Sommerfeld coefficient is larger than the bare one, by the electrons' coupling to vibrations and spins.", "at_the_fermi_level_per_ev_and_atom": 0.63, "bare_sommerfeld_coefficient_mj_per_k2_and_mole_of_atoms": 1.5, "by_depth_below_the_fermi_level_per_ev_and_atom": {"0.5 eV": 0.74, "1 eV": 0.87, "1.5 eV": 0.99, "2 eV": 1.11, "2.5 eV": 1.26, "3 eV": 1.48, "3.5 eV": 1.61, "4 eV": 1.64, "4.5 eV": 1.37, "5 eV": 0.72, "5.5 eV": 0.34, "6 eV": 0.2, "6.5 eV": 0.15, "7 eV": 0.15, "7.5 eV": 0.12, "8 eV": 0.1}}, "thermodynamics": {"method": "Our harmonic sums over the modes of cells 1 and 2, in r²SCAN without spin, by our plane-wave PAW DFT code, at constant volume and with no part for electrons or spins.", "known_error": "They weren't checked against measurements. They leave out anharmonicity, expansion, the glass transition and the configurational entropy.", "heat_capacity_j_per_g_k": {"100 K": 0.188, "150 K": 0.245, "200 K": 0.274, "250 K": 0.289, "300 K": 0.298, "400 K": 0.308, "500 K": 0.313, "600 K": 0.316}, "vibrational_entropy_at_300_k_j_per_k_and_mole_of_atoms": 31.6, "zero_point_energy_mev_per_atom": 34.5}, "notes_on_the_results": {"remarks": ["2 of the 6 melts showed Bragg peaks at first, and ended amorphous only when cooled again, faster."]}, "run_times": ["r²SCAN ground state and Kubo–Greenwood sums in our DFT code, 6 runs (98 to 102 atoms): 198 to 281 s each on 16 vCPUs (AMD EPYC).", "r²SCAN relaxation, perturbation theory and Allen–Feldman sums in our DFT code, 2 runs (98 to 102 atoms): 712 to 801 s each on 16 vCPUs (AMD EPYC)."]}